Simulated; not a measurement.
{"formula": "Y12Ni6Bi", "space_group": "Im-3", "property": "magnetic ground state among collinear orders", "method": {"name": "r²SCAN", "program": "dft", "known_error": "On metals of V to Ni other than oxides and halides in our tests, it told rightly whether a magnet has a net moment or is an antiferromagnet in 82 of 96, made strong magnets' net moments 14% too large on average, and gave moments to 13 of 22 that have no magnetic order. Its competing phases and elements may have used any of our builds. Put on one zero, their energies agreed within 0.13 meV per atom in nine of ten, but about one magnetic run in fifty ended in another state."}, "notes": ["The moments are spins alone, and a site's is that within a sphere whose radius is about 0.4 of its atom's shortest bond.", "The values with spin–orbit coupling rest on a further run, with no atom moved and the spins started along c. All the others leave it out."], "caution": "Some of these results are doubtful; see the notes after them.", "values": {"magnetic_order": "ferromagnetic", "kind_of_order_is_decided_in_this_method": false, "net_moment_μB_per_formula_unit": 1.34, "magnetisation_T": 0.034, "site_moments_μB": {"Ni": 0.06}, "spin_polarisation_at_fermi_level_percent": -20, "with_spin_orbit": {"net_spin_moment_μB_per_formula_unit": 1.45}, "without_it_on_the_same_k_points": {"net_spin_moment_μB_per_formula_unit": 1.46}, "list_of_orders": [{"order": "parallel spins", "energy_meV_per_magnetic_atom": 0}, {"order": "no moments", "energy_meV_per_magnetic_atom": 3.9}]}, "structure": {"cell": {"a": 9.775}, "sites": [["Y", "24g", 0, 0.1899, 0.3076], ["Ni", "12e", 0.1204, 0, 0.5], ["Bi", "2a", 0, 0, 0]], "relaxed_in": "r²SCAN", "starting_structure": "a calculated one from the Alexandria database"}, "ground_state": {"method": "r²SCAN", "program": "dft", "energy_above_hull_meV_per_atom": 0}, "notes_on_the_results": {"notes": ["By their coarse meshes of k-points, the list's energies can be several meV off.", "The polarisation is averaged over about 0.1 eV, and is negative since it favours the minority spin.", "The magnetic order is undecided, since the lowest states are too close to rank with confidence. One of them has no moments, and the values are for another. DFT often gives a metal weak moments that the real one lacks, so this one's may not be real.", "No state is clearly lower than this one, of those found from eight collinear starts. The list's distances and energies, per Ni, are from rougher runs with fewer k-points, on the structure relaxed from parallel spins. With the full k-points, and relaxed only where that promised a gain, the best other state lies 3.8 meV per Ni higher. Most of the moment lies outside the spheres of the atoms that count as magnetic, so these energies aren't couplings between those atoms' spins. One rougher run, whose opposed spins are slight within the atomic spheres, ended 1.5 meV per Ni above parallel spins, and isn't counted among the other states."]}}